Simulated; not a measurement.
{"formula": "Na2Ba2B10O17(OH)2", "space_group": "C2", "property": "lattice thermal conductivity", "of": {"temperature_K": 300}, "method": {"name": "the phonons' Boltzmann equation with three-phonon, four-phonon and isotope scattering, and wave-like tunnelling between branches, on forces from r²SCAN", "program": "The DFT code, phono3py 4.13 and FourPhonon 1.3, with our own scripts for the force constants", "known_error": "In our test of r²SCAN near 300 K on 44 crystals that are bonded in three dimensions, it lay typically 13% above single crystals' measured values and 50% above polycrystals', and one in ten was off by a factor of 2. None of those was a metal or a magnet, or held hydrogen."}, "notes": ["The conductivity is a mean over directions, for the perfect lattice as it is at 0 K, whether or not that survives to this temperature.", "The force constants were fitted to the forces in 142 randomly displaced supercells, with Born charges found by perturbation theory with r²SCAN.", "The strongest bonds set the cubic forces' share, which says little of a loosely held atom.", "The carriers' medians are weighted by the heat that each mode carries, and that of the free path needn't be the product of the other two. These medians follow whichever modes still carry the heat, so more scattering can raise them.", "Branches are counted from the lowest at each wavevector.", "The phonons' mesh has 150 wavevectors, and a listed mode's share of the heat is that of all its equivalent wavevectors together. The modes nearest Γ also stand for the longer waves that the mesh misses, so their shares, and those of the lowest frequencies, depend on the mesh. The four-phonon rates are sampled at random, so the lifetime and share of a mode that is scattered mostly that way can be far off.", "Tunnelling between branches is in the conductivity, and is left out of the shares of the heat and of the medians.", "Hydrogen's zero-point motion is large, and its effect on the force constants is left out. In our test, r²SCAN gave LiH 1.5 times its measured conductivity, and NaH 3 times a pressed pellet's.", "An element's sites are numbered in the order in which the structure lists them.", "Wavevectors q are in the reciprocal axes of the conventional cell.", "The remaining notes are on the crystal's structure and ground state.", "The gap in r²SCAN is typically 20 to 30% too narrow, by our tests."], "caution": "Some of these results are doubtful; see the notes after them.", "structure": {"cell": {"a": 11.452, "b": 6.678, "c": 9.339, "beta": 93.68}, "sites": [["Na", "2a", 0, -0.0026, 0], ["Na", "2a", 0, 0.4821, 0], ["Ba", "4c", 0.1685, 0.1899, 0.3934], ["H", "4c", 0.2119, 0.8559, 0.828], ["B", "4c", 0.0325, 0.5194, 0.6735], ["B", "4c", 0.0521, 0.8854, 0.6365], ["B", "4c", 0.1173, 0.7515, 0.23], ["B", "4c", 0.1637, 0.2086, 0.7245], ["B", "4c", 0.2485, 0.2507, 0.9721], ["O", "2b", 0, 0.9582, 0.5], ["O", "4c", 0.0295, 0.9024, 0.2491], ["O", "4c", 0.066, 0.3236, 0.6517], ["O", "4c", 0.069, 0.5475, 0.2591], ["O", "4c", 0.0942, 0.6741, 0.6232], ["O", "4c", 0.1404, 0.7506, 0.0718], ["O", "4c", 0.1501, 0.2236, 0.8834], ["O", "4c", 0.1588, 0.001, 0.6759], ["O", "4c", 0.2257, 0.7962, 0.3131], ["O", "4c", 0.2285, 0.2788, 0.1146]], "relaxed_in": "r²SCAN", "starting_structure": "a measured one from the Crystallography Open Database"}, "values": {"conductivity_W_per_m_K": 2.3, "conductivity_by_axis_W_per_m_K": null, "principal_conductivities_W_per_m_K": null, "isotopically_pure_conductivity_W_per_m_K": 2.3, "conductivity_in_100_nm_grains_W_per_m_K": 1.8, "frequency_below_which_heat_is_carried_in_100_nm_grains_cm-1": {"50%": 68, "90%": 426}, "percent_of_heat_by_the_lowest_three_branches_in_100_nm_grains": 59, "lattice_thermal_diffusivity_mm2_per_s": 1.0, "isochoric_heat_capacity_MJ_per_m3_K": 2.19, "heat_carriers": {"median_free_path_nm": 23, "median_speed_km_per_s": 3.3, "median_lifetime_ps": 6.5, "percent_of_heat_capacity_that_carries_half_the_heat": 0.52}, "frequency_below_which_heat_is_carried_cm-1": {"50%": 65, "90%": 314}, "percent_of_heat_by_frequency_cm-1": {"0 to 100": 76, "100 to 200": 7, "200 to 300": 6, "300 to 400": 3, "400 to 500": 2, "500 to 600": 2, "over 600": 3}, "percent_of_heat_by_branch": {"1": 19, "2": 29, "3": 19, "4": 6, "5": 3, "6": 1, "7 to 105": 23}, "modes_that_carry_the_most_heat": [{"branch": 3, "at": "q = (0, 1/5, 0)", "equivalent_wavevectors": 2, "frequency_cm-1": 69, "speed_km_per_s": 5.6, "lifetime_ps": 12, "percent_of_heat": 6.9}, {"branch": 3, "at": "q = (1/3, 0, 0)", "equivalent_wavevectors": 2, "frequency_cm-1": 65, "speed_km_per_s": 5.8, "lifetime_ps": 9.2, "percent_of_heat": 5.4}, {"branch": 2, "at": "q = (0, 1/5, 0)", "equivalent_wavevectors": 2, "frequency_cm-1": 42, "speed_km_per_s": 4.0, "lifetime_ps": 16, "percent_of_heat": 4.5}, {"branch": 2, "at": "q = (1/3, 0, 0)", "equivalent_wavevectors": 2, "frequency_cm-1": 39, "speed_km_per_s": 3.7, "lifetime_ps": 17, "percent_of_heat": 4.0}, {"branch": 2, "at": "q = (0, 0, 1/5)", "equivalent_wavevectors": 2, "frequency_cm-1": 29, "speed_km_per_s": 3.8, "lifetime_ps": 23, "percent_of_heat": 3.8}, {"branch": 2, "at": "q = (0, 1/5, 1/5)", "equivalent_wavevectors": 4, "frequency_cm-1": 50, "speed_km_per_s": 3.6, "lifetime_ps": 10, "percent_of_heat": 3.8}, {"branch": 3, "at": "q = (0, 0, 1/5)", "equivalent_wavevectors": 2, "frequency_cm-1": 45, "speed_km_per_s": 5.8, "lifetime_ps": 8.9, "percent_of_heat": 3.4}, {"branch": 1, "at": "q = (1/3, 0, 0)", "equivalent_wavevectors": 2, "frequency_cm-1": 39, "speed_km_per_s": 3.7, "lifetime_ps": 13, "percent_of_heat": 3.1}], "heat_capacity_weighted_anharmonic_linewidth_percent_of_frequency": 2.6, "cubic_forces_at_classical_thermal_displacements_percent_of_harmonic": 12, "four_phonon_percent_of_heat_carrying_phonons_scattering": 17, "tunnelling_percent_of_conductivity": 21}, "ground_state": {"method": "r²SCAN", "program": "dft", "energy_above_hull_meV_per_atom": 0, "magnetic_order": "none"}, "notes_on_the_results": {"notes": ["The direction of the lowest principal value lies 7° from the normal to a and b.", "The values by direction aren't settled, since the mesh of phonons is too coarse for them.", "The conductivity would be 20% higher without four-phonon scattering, and unchanged in the relaxation-time approximation.", "Our own correction for the longest sound waves, which phono3py's mesh samples poorly, gives 18% of the conductivity.", "The grains' walls are taken to scatter every phonon. The conductivity in grains includes 0.48 W/(m K) of tunnelling, which was calculated again with the walls' scattering added to the modes' widths.", "Tunnelling isn't calculated again for the mean values without four-phonon scattering and with one isotope of each element, but is held at 0.48 W/(m K).", "By the fitted force constants, the lowest optical mode at Γ is 57 cm⁻¹, with 56% of its kinetic energy on O (15% on O10), 23% on Ba and 11% on B; and the lowest mode of the waves that double the cell, at q = (0, 0, 1/2), is 21 cm⁻¹, moving the atoms mostly along b, with 43% of its kinetic energy on O, 42% on Ba and 12% on B. Under 40 cm⁻¹ the fit can be off by tens of cm⁻¹, and can hide a weak instability. A mode can be low because its atoms are heavy, so these shares needn't show which atom is held most loosely.", "In its harmonic spectrum, by frozen waves, a mode at Γ or on the zone's boundary is too soft, beside the calculation's noise, to be sure of its frequency or that it's real."]}, "run_times": {"this_property": ["Drawing of randomly displaced supercells: 8 s on 4 vCPUs (AMD EPYC).", "r²SCAN single point, 144 runs: from 6 s (105 atoms, 4 k-points) to 64 s (175 atoms, 6 k-points) on 16 vCPUs, summing to 48 min.", "r²SCAN single point, 2 runs (105 atoms, 2 k-points): 20 to 22 s each on 4 vCPUs (Intel Xeon).", "r²SCAN DFPT permittivity and Born charges with their ground state (35 atoms, 30 k-points, further k-points of its own for the field's response): 26 s on 16 vCPUs (Intel Xeon).", "phono3py and FourPhonon, phonon Boltzmann transport with three-phonon scattering and randomly sampled four-phonon processes, after a fit of force constants to given forces (35 atoms, 150 three-phonon q-points): 41 min on 32 vCPUs (AMD EPYC).", "Together these used 35 vCPU-hours."]}}